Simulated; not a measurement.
{"material": "amorphous C₄₅H₄₅B₁₀ at 2.194 g/cm³", "nominal_atomic_percent": {"B": 10.0, "C": 45.0, "H": 45.0}, "how_its_cells_were_made": "Learned potentials (NEPs) cooled 6 melts of about 147 atoms (starting temperature 4000 K) at 8.8 to 560 K/ps, at the stated density. Of several coolings of each, the amorphous one of lowest energy was annealed by the learned potential PET-MAD. The amorphous ones were 6 from NEP89. VASP, in r²SCAN+rVV10 without spin, then relaxed each glass's atoms at 0 K. Springs hindered gas molecules from forming while it was hot. The density is an input. So fast a quench leaves far more dangling bonds than a real film has, and the composition may really crystallise or unmix.", "cell": "Number 3 of 6. One cell's values scatter about the glass's.", "atoms_in_the_cell": {"B": 14, "C": 66, "H": 66}, "structure": {"method": "A learned potential's quench, last relaxed in r²SCAN+rVV10 by our DFT code.", "cubic_cell_side_angstrom": 9.145, "positions_angstrom": {"B": [[4.77, 7.93, 5.2], [9.04, 7.44, 1.61], [1.2, 0.48, 4.73], [3.65, 1.92, 3.3], [6.61, 0.96, 2.42], [9.09, 1.58, 1.95], [2.81, 0.79, 5.23], [7.52, 7.38, 5.24], [8.57, 8.59, 3.05], [2.55, 7.04, 1.28], [2.86, 2.61, 6.07], [7.67, 6.34, 9.03], [5.35, 6.04, 2.76], [8.37, 5.11, 6.65]], "C": [[8.13, 7.49, 6.69], [8.13, 8.55, 4.5], [3.39, 4.6, 1.29], [4.05, 6.29, 3.6], [4.97, 2.72, 3.45], [1.92, 2.98, 8.31], [2.46, 5.51, 8.51], [7.89, 0.8, 5.08], [2.86, 0.01, 8.92], [6.09, 2.44, 2.46], [6.38, 0.58, 9.06], [4.75, 5.14, 1.05], [7.35, 0.67, 6.47], [5.85, 4.38, 0.86], [7.82, 7.72, 0.52], [6.8, 5.74, 3.2], [1.61, 3.56, 5.53], [4.28, 3.2, 5.78], [2.28, 6.0, 6.26], [0.0, 5.9, 2.15], [1.18, 1.4, 1.04], [7.44, 3.81, 6.81], [1.68, 4.35, 7.91], [5.32, 2.33, 7.84], [3.56, 0.68, 2.38], [0.03, 1.61, 4.86], [7.71, 5.49, 2.2], [7.21, 5.06, 0.81], [0.49, 8.4, 4.25], [1.94, 3.9, 4.12], [7.13, 5.91, 4.7], [2.31, 2.7, 3.31], [8.29, 5.04, 5.01], [4.32, 8.58, 2.6], [4.62, 7.68, 7.92], [8.13, 8.87, 7.33], [5.95, 5.36, 5.55], [6.11, 4.5, 6.82], [1.6, 4.68, 6.45], [8.08, 0.68, 2.36], [0.96, 2.63, 0.19], [8.9, 3.14, 2.07], [0.63, 3.7, 1.19], [5.71, 2.89, 1.02], [1.98, 6.6, 7.61], [8.25, 3.76, 5.65], [7.92, 6.29, 7.52], [5.05, 6.56, 1.32], [4.95, 3.58, 7.08], [6.31, 2.12, 8.99], [0.85, 5.14, 1.16], [0.4, 0.17, 7.22], [5.31, 2.53, 4.9], [1.39, 8.01, 1.47], [0.27, 2.82, 5.74], [5.76, 8.89, 2.85], [3.86, 8.21, 9.11], [3.9, 7.78, 3.89], [3.37, 0.14, 6.53], [1.58, 0.04, 0.55], [2.31, 5.56, 0.87], [7.73, 9.01, 8.82], [4.22, 8.22, 6.59], [4.02, 7.61, 1.31], [2.9, 0.76, 7.73], [2.54, 2.1, 7.51]], "H": [[5.48, 1.59, 7.08], [4.65, 2.67, 0.96], [2.74, 4.62, 4.13], [5.37, 1.47, 5.15], [5.25, 6.16, 5.82], [4.03, 4.14, 5.29], [8.24, 7.5, 2.69], [7.33, 2.47, 8.86], [0.58, 1.07, 7.75], [0.88, 8.89, 8.95], [0.91, 6.72, 7.76], [7.88, 4.29, 0.45], [5.91, 6.84, 0.76], [2.86, 7.96, 4.12], [1.51, 1.99, 3.37], [4.47, 6.6, 7.92], [4.25, 4.14, 7.68], [0.48, 6.0, 3.12], [6.06, 5.06, 7.73], [8.48, 3.67, 2.9], [1.13, 4.39, 3.6], [7.06, 7.84, 1.27], [2.03, 1.73, 1.58], [8.1, 2.65, 1.45], [5.93, 0.22, 0.83], [3.17, 6.05, 3.0], [3.77, 1.02, 1.36], [1.94, 6.56, 5.4], [2.44, 7.54, 7.76], [0.02, 2.51, 8.75], [5.7, 7.74, 8.07], [7.64, 3.08, 7.56], [5.68, 0.27, 8.31], [6.3, 2.93, 5.1], [0.03, 5.23, 4.45], [3.92, 5.73, 4.5], [1.1, 8.55, 7.46], [0.63, 0.36, 6.19], [4.75, 3.79, 3.35], [2.24, 1.84, 5.32], [0.55, 5.16, 6.46], [8.44, 0.56, 0.08], [1.63, 8.26, 2.51], [0.36, 5.48, 0.23], [7.13, 1.29, 4.49], [3.36, 5.86, 6.18], [7.31, 1.63, 6.93], [6.33, 0.3, 6.4], [5.44, 4.74, 4.84], [6.35, 7.99, 2.91], [6.88, 3.09, 2.82], [0.67, 4.52, 8.25], [0.9, 7.4, 4.25], [3.68, 0.93, 4.4], [2.23, 3.05, 2.3], [2.53, 0.4, 2.45], [3.27, 3.66, 0.74], [5.99, 7.84, 5.13], [4.42, 2.01, 8.33], [6.83, 6.23, 7.54], [0.0, 7.38, 6.29], [3.32, 4.35, 2.33], [3.51, 5.35, 8.31], [0.26, 2.49, 6.78], [5.76, 0.08, 3.9], [9.03, 2.01, 3.88]]}}, "density": {"method": "It's an input.", "g_per_cm3": 2.19}, "pressure": {"method": "The static pressure at that density, in r²SCAN+rVV10 by our DFT code.", "known_error": "It was within 1.5 GPa of VASP's in 19 films. It depends on the quench, and isn't a prediction of a deposited film's stress.", "caution": "Some of these results are doubtful; see the notes after them.", "gpa": 23.7, "notes_on_the_results": {"caution": ["At this density the quenched network is strongly compressed, so the values below aren't those of a film that is free of stress."]}}, "thermal_conductivity": {"method": "Calculated by the harmonic theory of Allen and Feldman, in r²SCAN+rVV10 without spin, by our plane-wave PAW DFT code. That relaxed the cell's atoms again at its volume, to 0.003 eV/Å, and found its force constants by perturbation theory, at 500 eV and the k-point (¼, ¼, ¼). They were interpolated to 4×4×4 wavevectors. The long-ranged forces of the Born charges are left out in this cell, where the filled and empty levels at that k-point, which may be a defect's, lie within 0.5 eV, and the levels there are smeared by 0.05 eV. A mode's diffusivity sums its couplings to the others by the heat flux, and we gave that sum's delta function a Gaussian's standard deviation of 2.5 meV, which is four spacings of the lower half of the modes. The modes have Bose–Einstein statistics, and the structure is frozen at every temperature. Anharmonicity, the long free paths of sound waves, any electrons' heat and a film's interfaces are left out.", "known_error": "It failed its check, and can read far too low. For 17 films of silicon nitride, silicon and carbon at room temperature, it gave a median 0.7 of the measured value, and 0.4 to 1.0 for eight in ten. It told them apart no better than one constant does. Hydrogenated silicon came out at a third of the measured value, and a bulk diamond-like carbon at under a tenth. Three carbon films read 0.8 to 1.5 at room temperature, and 0.4 to 0.9 at 100 K.", "cautions": ["Some of these results are doubtful; see the notes after them."], "at_300_k_w_per_m_k": 1.4, "along_x_y_and_z_at_300_k_w_per_m_k": [1.23, 1.53, 1.45], "by_temperature_w_per_m_k": {"100 K": 0.431, "150 K": 0.733, "200 K": 0.998, "250 K": 1.22, "300 K": 1.4, "400 K": 1.68, "500 K": 1.88, "600 K": 2.01}, "notes_on_the_results": {"cautions": ["In this cell, halving or doubling the Gaussian changes the value at 100 K by 27%."]}}, "run_times": ["r²SCAN+rVV10 relaxation, perturbation theory and Allen–Feldman sums in our DFT code (146 atoms): 344 s on 16 vCPUs (AMD EPYC)."]}